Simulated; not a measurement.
{"formula": "Cu4SnP10", "space_group": "R3m", "property": "point defect", "of": {"defect": "interstitial H"}, "method": {"name": "r²SCAN supercell at one k-point, searched from several starting structures in PBEsol, corrected for its size, and set against HSE06's band edges", "program": "VASP 6.6.1, with our DFT code for the band edges and the permittivity, and pydefect 0.10.1 for the correction", "known_error": "Hydrogen's levels were 0.07 eV from measured ones on average in eight semiconductors; formation energies were 0.5 eV off for Schottky and Frenkel pairs, nearly all in halides, and a like calculation of neutral oxygen vacancies was 0.8 eV off."}, "notes": ["Charges from +1 to −1 were calculated, in a supercell of 60 atoms whose images lie 10.3 Å apart. There, at one mean-value k-point, away from Γ, VASP relaxed 13 defect structures with PBEsol, and then, with r²SCAN, the best at each charge that the defect held. A relaxation stops, often at its first step in the second functional, once it is predicted to gain under 4 meV more in the first or 8 meV in the second, and that gain is counted. One that runs out of steps may have up to 50 meV left. The size correction (after Kumagai and Oba) uses a static permittivity of 15.1 to 16.4 by axis.", "H₂ is taken as no richer than at 1000 K and 1 bar, and all else is at 0 K."], "caution": "Some of these results are doubtful; see the notes after them.", "values": {"host_band_gap_eV": 1.04, "stable_charges": [1, 0, -1], "transition_levels": [{"charges": "+1/0", "above_valence_band_eV": 0.77, "below_conduction_band_eV": 0.27}, {"charges": "0/-1", "above_valence_band_eV": 0.93, "below_conduction_band_eV": 0.11}], "formation_energy_with_fermi_level_at_valence_band_top_eV": {"+1": 0.66, "0": 1.43, "-1": 2.37}, "formation_energy_with_fermi_level_in_mid_gap_eV": 1.19, "growth_for_these_energies": {"favours_the_defect": "most", "chemical_potentials_from_elements_at_0_K_eV": {"H": -0.71}, "in_equilibrium_with": ["H₂ gas at 1000 K and 1 bar"]}, "unpaired_electrons": {"+1": 0, "0": 1, "-1": 0}, "capture_of_a_carrier": {"charge_before": 0, "captures": "hole", "zero_phonon_line_eV": 0.77, "relaxation_energy_eV": 0.14, "mean_phonon_energy_meV": null, "huang_rhys_factor": null, "classical_barrier_to_nonradiative_capture_eV": null, "emission_peak_if_radiative_eV": 0.63, "emission_width_at_300_K_eV": 0.2}}, "structure": {"cell": {"a": 7.276, "c": 17.762}, "sites": [["Cu", "3a", 0, 0, 0], ["Cu", "9b", 0.1632, 0.8368, 0.2067], ["Sn", "3a", 0, 0, 0.4279], ["P", "3a", 0, 0, 0.873], ["P", "9b", 0.1631, 0.8369, 0.832], ["P", "9b", 0.1647, 0.8353, 0.7092], ["P", "9b", 0.1713, 0.8287, 0.3326]], "relaxed_in": "r²SCAN", "starting_structure": "a calculated one from the Materials Project"}, "ground_state": {"method": "r²SCAN", "program": "our DFT code", "energy_above_hull_meV_per_atom": 0, "magnetic_order": "none"}, "notes_on_the_results": {"notes": ["Aligned by the mean electrostatic potential, HSE06's valence-band top lies 0.39 eV below r²SCAN's, and its conduction-band bottom 0.05 eV above r²SCAN's, whose gap is 0.60 eV with the supercell's settings. These values leave out spin–orbit coupling, which hardly changes the ground state's gap. Unless it is said below, a deep level stays put while those edges move, so its depth changes by that edge's shift.", "At a charge of +1, it has 1 P at 1.41 Å, and one Cu atom has moved 0.9 Å away from it. At a charge of 0, with one unpaired electron and 54% of the atoms' spin on three Cu, three Sn and one H, it has 2 Cu at 1.66 Å. At a charge of −1, it has 2 Cu at 1.67 Å.", "At a charge of 0 the defect can capture a hole from the valence-band top, which frees 0.77 eV. The atoms then rearrange, by 12.3 amu^½ Å in mass-weighted distance, and give 0.14 eV to phonons, so the emission peaks at 0.63 eV. An atom moves by 1.5 Å or more, so that distance is too long if a like site lies nearer. By the forces that set off that motion, the phonons' mean energy is 18 meV, and so the Huang–Rhys factor is 7.6. That makes the band 0.12 eV wide at half its height in the cold, and 0.20 eV at 300 K. The two states' parabolas cross 0.73 eV up, which is the classical barrier to capture without light. Any error in HSE06's gap passes into these energies. One pair of parabolas doesn't describe so long a move, so the phonons' energy, the Huang–Rhys factor and the barrier can't be trusted. In our tests in GaN, this method's emission peaks were 0.15 to 0.9 eV too low.", "The level (0/−1) lies so near the conduction-band bottom that the charge −1 may not be stable. The charge 0 is stable by only 0.08 eV, which is within this method's error, so it may not be stable at all. Only its likeliest places were calculated, so a lower one may have been missed. Only the nearest neighbours are listed, so longer bonds may be left out.", "The remaining notes are on the crystal's structure and ground state.", "At its size, the gap in r²SCAN is typically 20 to 40% too narrow, by our tests, and can be under half the real one."]}, "run_times": {"this_property": ["Our DFT code, r²SCAN single point (15 atoms, 50 k-points): 9 s on 4 vCPUs (Intel Xeon Platinum 8488C).", "Our DFT code, HSE06 single point with band energies (15 atoms, 4×4×4 k-mesh, bands at 2 k-points): 75 s on 16 vCPUs (AMD EPYC).", "Our DFT code, r²SCAN single point with band energies (15 atoms, 4×4×4 k-mesh, bands at 4 k-points): 8 s on 4 vCPUs (AMD EPYC).", "Our DFT code, r²SCAN DFPT Γ-point phonons, permittivity and Born charges with their ground state (15 atoms, 108 k-points, 6×6×6 k-mesh for the density and further k-points of its own for the field's response): 2.6 min on 16 vCPUs (AMD EPYC).", "pydefect, finite-size charge corrections, 15 runs: 2 to 3 s each on 4 vCPUs (AMD EPYC), summing to 36 s.", "Its runs, timed or not, include those on the perfect crystal, and any on an element, but not those behind its hull of competing phases."]}}